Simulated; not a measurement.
{"fragment": "O3", "formula": "O3", "face": "Ir(211)", "about": "Part of a network of reactions for the thermal atomic layer deposition of Ir on itself. The slab was cut from the crystal at rev-vdW-DF2's lattice (a = 3.859 Å), and is 8.5 Å thick, with its lowest 50% of atoms held. It has (111) terraces three atoms wide, between (100) steps. In rev-vdW-DF2's tests of this slab with Cl, CO and an adatom, a finer k-mesh than the energies' moved an energy of adsorption by up to 0.008 eV (0.4%), a wider cell (where the site was the same) by 0.009 eV (0.5%), and more held layers by 0.02 eV (1.2%), where the percentages are of those energies' mean size.", "method": "Plane-wave PAW DFT. rev-vdW-DF2 made the structures and vibrations, from starts that learned potentials proposed, and r²SCAN+rVV10, optB88-vdW and RPBE are single points on those structures. optB88-vdW is close kin to rev-vdW-DF2, so their agreement shows little, and RPBE has no dispersion, so it binds large fragments too weakly. A star marks what is adsorbed. Each fragment is alone in its cell on a clean face, where a film that grows is crowded and rough. Energies are electronic, with no zero-point energy unless they say so. The slab is Ir72, with its lowest 36 atoms held, in a cell of 1.09 nm² by 25 Å, with a dipole correction. Its k-mesh is 2×2 shifted for structures and 3×3 shifted for energies, which are extrapolated from a Gaussian smearing of 0.2 eV. Each energy had a search for lower electronic states. rev-vdW-DF2's also tested for a magnet, and the other methods have spin only where it found one. Free molecules and solids were relaxed in rev-vdW-DF2 too, in cells and meshes of their own, and each method has one cutoff for them and the slab. Atoms count as bonded within 1.22 times the sum of their covalent radii plus 0.1 Å, and hollows of different stacking aren't told apart. Wavenumbers are with the slab held still, so by the reduced mass the stretch of a bond to one of its atoms is too low, by up to about half where that atom is much the lighter.", "search": "The learned potential PET-MAD relaxed 112 starts, which were made by bringing the free molecule down onto the face, and as that could put its centre on the slab, 48 more that were docked. It then tried 64 changes to the lowest. Another learned potential relaxed 144 more starts. DFT relaxed 5 of the proposed structures.", "known_errors": ["Against 9 binding energies of H, O and small molecules on Ru, Rh and Ir, derived from measurements, the mean absolute error was 0.33 eV (29% of the mean size) in rev-vdW-DF2, 0.49 (43%) in r²SCAN+rVV10, 0.33 (29%) in optB88-vdW and 0.29 (25%) in RPBE. In rev-vdW-DF2, all of them were too strong. RPBE's error is mostly that of NH₃ and two alkanes, which it binds too weakly or not at all. In rev-vdW-DF2, 7 differences between them of over 0.2 eV (0.61 on average) were 25% off, and 100% had the right sign. So rev-vdW-DF2 missed our pass mark (0.2 eV and 25%, with differences under 50% off and 85% right in sign). Trends between faces are barely tested. No measured case had a halogen, a precursor or a large ligand, or was on Mo or a compound.", "A random 75 early fragments were searched again, about three times as hard and from another seed. In rev-vdW-DF2 that found a state over 0.1 eV lower (3% of a mean formation energy) in 6 of them, by at most 0.8 eV. The larger ones among them had had about 50 to 65 starts on PET-MAD, where later ones have 112."], "first_starts_that_became_something_else_on_PET-MAD": {"O2* + O*": 92, "3 O*": 13}, "in_rev-vdW-DF2": {"bonded": "O to 1 Ir (×2)", "bonds_to_the_slab_Å": {"O1–Ir(s)": [1.92], "O3–Ir(s)": [1.92]}, "own_bonds_Å": {"O1–O2": 1.43, "O2–O3": 1.43}, "bader_charge_e": -0.73, "bader_charges_e": {"O1": -0.38, "O2": 0.03, "O3": -0.38}, "work_function_eV": {"clean": 5.53, "with_it": 5.84}, "d_band_centre_of_the_bonded_atoms_when_clean_eV": -1.9, "largest_move_of_a_slab_atom_Å": 0.1, "wavenumbers_cm-1": "275i 40 95 163 179 420 511 545 745", "structure_Å": "O1 0.00 0.00 1.98; O2 -1.06 0.62 2.71; O3 -1.88 1.53 1.98; Ir(s) 0.03 -0.28 0.08; Ir(s) -2.16 1.50 0.08"}, "doubts": ["Some of these results are doubtful; see the notes after them."], "notes_on_the_results": {"doubts": ["It has an imaginary mode, of 275i cm⁻¹, so a lower structure may lie near.", "In DFT 4 of its 5 starts didn't stay whole, and the lowest of those became O2* + O*, so this minimum may be a high and short-lived one, whose energy is no guide to how strongly the face binds it."]}, "run_times": ["a search for a fragment's poses with the learned potential PET-MAD (75 atoms): 863 s on 16 vCPUs (AMD EPYC).", "relaxations with a learned potential, and not DFT (75 atoms): 35 s on one shared H100.", "rev-vdW-DF2 relaxation of a slab, 7 runs (72 to 75 atoms): 37 to 657 s each on 16 vCPUs (AMD EPYC, Intel Xeon).", "rev-vdW-DF2 single point on a slab, with a search for lower electronic states, 3 runs (72 to 75 atoms): 23 to 466 s each on 16 vCPUs (AMD EPYC, Intel Xeon).", "r²SCAN+rVV10 single point on a slab, with a search for lower electronic states, 2 runs (72 to 75 atoms): 120 to 296 s each on 16 vCPUs (AMD EPYC, Intel Xeon).", "optB88-vdW single point on a slab, with a search for lower electronic states, 2 runs (72 to 75 atoms): 48 to 138 s each on 16 vCPUs (AMD EPYC, Intel Xeon).", "RPBE single point on a slab, with a search for lower electronic states, 2 runs (72 to 75 atoms): 37 to 81 s each on 16 vCPUs (AMD EPYC, Intel Xeon).", "rev-vdW-DF2 force constants of an adsorbate by finite differences in the DFT code (75 atoms): 258 s on 16 vCPUs (AMD EPYC)."]}